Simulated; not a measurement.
{"formula": "SrAl2Br8", "space_group": "P2/c", "property": "spin–orbit splittings at the band edges", "method": {"name": "r²SCAN with spin–orbit coupling", "program": "dft", "known_error": "In our tests on 11 semiconductors with no atom heavier than tellurium, r²SCAN's split-off energies were typically 5% under the measured ones (in Carrier and Wei, arXiv:cond-mat/0403409), while its gaps are usually too narrow, and its spin splittings have had only one test against measurement (Sakano et al., arXiv:1205.3005)."}, "notes": ["The bands, and so the gap, were made self-consistent with spin–orbit coupling, with no atom moved.", "The crystal has an inversion, which with time reversal keeps every level twofold, so no band's spins are split.", "The remaining notes are on the crystal's structure and ground state.", "The gap of a halide in r²SCAN+rVV10 is typically 25 to 35% too narrow, by our tests."], "values": {"r²SCAN_gap_without_the_coupling_eV": 4.7, "r²SCAN_gap_with_the_coupling_eV": 4.66, "valence_top_at": "Γ", "conduction_bottom_at": "Γ", "valence_spin_splitting_meV": 0, "valence_spin_splitting_coefficient_α_eV_Å": 0, "conduction_spin_splitting_meV": 0, "conduction_spin_splitting_coefficient_α_eV_Å": 0}, "structure": {"cell": {"a": 7.167, "b": 7.365, "c": 13.528, "beta": 92.52}, "sites": [["Sr", "2e", 0, 0.165, 0.25], ["Al", "4g", 0.1773, 0.255, 0.9145], ["Br", "4g", 0.1293, 0.1705, 0.6171], ["Br", "4g", 0.2658, 0.4904, 0.3282], ["Br", "4g", 0.2374, 0.3284, 0.0791], ["Br", "4g", 0.3522, 0.0069, 0.8679]], "relaxed_in": "r²SCAN+rVV10", "starting_structure": "a guess, made by putting other elements into another crystal's structure, and relaxing or resizing it with learned potentials"}, "ground_state": {"method": "r²SCAN+rVV10", "program": "dft", "energy_above_hull_meV_per_atom": 0, "magnetic_order": "none"}, "notes_on_the_results": {"notes": ["Without the coupling, neither edge is a threefold level that lies clear of the other bands, so no split-off energy is given."]}, "run_times": {"this_property": ["r²SCAN single point (22 atoms, 18 k-points): 14 s on 4 vCPUs (Intel Xeon).", "r²SCAN single point (22 atoms, 75 k-points): 14 s on 16 vCPUs (Intel Xeon).", "r²SCAN single point with band energies, 2 runs (22 atoms, 18 k-points): 13 s (bands at 11 k-points) and 28 s (bands at 42 k-points) on 16 vCPUs (Intel Xeon).", "r²SCAN+SOC single point with band energies (22 atoms, 18 k-points, with a search for the band edges over many further k-points): 19 s on 16 vCPUs (Intel Xeon).", "Together these used 21 vCPU-minutes."]}}